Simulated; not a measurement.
{"material": "amorphous Y₀.₆Be₀.₄O₁.₃ on 4H-SiC", "family": "amorphous insulators on GaN and silicon carbide", "design": {"channel": "4H-SiC", "host": "Y", "guest": "Be", "share": 0.4, "nitrogen": 0}, "what": "one cell of amorphous Y₀.₆Be₀.₄O₁.₃", "formula": "Be20Y30O65", "method": "Quenched from the melt with the learned potential PET-MAD, which also gave the vibrations, and relaxed with its cell in r²SCAN (our DFT code). The gap with vibrations is from one snapshot, so its difference from the gap at rest is noisy. A gap is at Γ. It passes over one filled level for every 20 anions, and up to as many empty ones that are spread over fewer than ten atoms. The optical permittivity is from r²SCAN in VASP.", "check_against_measurements": {"summary": "Barriers for holes were compared with 18 photoemission values from three groups, mostly of simple oxides on GaN. A change of insulator within one group's values was 0.63 eV off, against 1.03 eV for predicting no change, but among the metal oxides alone it was hardly better than predicting no change. Barriers for electrons failed the same check (1.6 eV off, no better than no change), and oxynitrides, the interface's own dipole and the other properties are unchecked.", "properties": {"barrier for holes": {"bar": "missed, with an error in a change of 0.63 eV, where 0.5 was allowed and predicting no change gives 1.03", "least_change_taken_as_resolved": "0.65 eV"}}, "failed": {"barrier for electrons": "an error in a change of 1.63 eV, against a bar of 0.50 and 1.60 for predicting no change"}}, "known_limit": "Against 12 measured cases on GaN and SiC, ten of this method's conduction edges were within about 0.8 eV, as often high as low. MgO's was about 3 eV too low, and that of an oxide of Al and Ti 1.5 eV too high. So a change in the barrier for electrons between insulators was no better than predicting none.", "caveats": ["By our own rule, a cell is partly crystallised if its cations' strongest Bragg peak is over half a perfect crystal's. Glassy ones have 0.15 to 0.4 of it, and some lie between.", "The hybrid's gaps of these glasses can miss those of real films by about 2 eV either way. Silica's is 9.9 eV against a measured 8.9 (Afanas'ev and Stesmans, 2000), and MgO's barriers on GaN are 2.3 eV for holes and 0.1 for electrons, against a measured 1.2 and 2.8 (Supardan and colleagues, 2019)."], "quench_ps": 14.1, "partly_crystallised": false, "density_g_cm3": 4.565, "optical_permittivity_zz": 3.568, "gap_ev": {"r2scan": 4.55, "hse06": 5.533, "dielectric_dependent_pbe0": 6.546, "dielectric_dependent_pbe0_with_vibrations": 6.341}, "cations": {"Be": {"anions_around": 3.65, "median_bond_angstrom": 1.62}, "Y": {"anions_around": 6.867, "median_bond_angstrom": 2.318}}, "largest_force_left_ev_angstrom": 0.04, "structure_from_learned_potential": {"lattice_angstrom": [[11.225, 0.0, 0.0], [0.0, 11.225, 0.0], [0.0, 0.0, 11.225]], "sites_fractional": [["Y", 0.7056, 0.2225, 0.6705], ["Be", 0.7889, 0.6055, 0.934], ["Be", 0.522, 0.9886, 0.1053], ["Be", 0.195, 0.8116, 0.2634], ["Y", 0.1684, 0.9011, 0.5693], ["O", 0.4184, 0.1893, 0.3687], ["O", 0.0972, 0.2668, 0.3383], ["O", 0.9627, 0.0583, 0.4777], ["Y", 0.9259, 0.3052, 0.2315], ["Y", 0.503, 0.4949, 0.7892], ["O", 0.1854, 0.7658, 0.7196], ["O", 0.7729, 0.3299, 0.1096], ["Be", 0.7457, 0.4675, 0.1099], ["O", 0.0563, 0.0184, 0.7166], ["O", 0.0936, 0.7056, 0.2689], ["O", 0.5585, 0.7478, 0.2126], ["O", 0.6001, 0.0719, 0.1821], ["O", 0.3226, 0.7377, 0.2989], ["O", 0.5269, 0.9628, 0.4033], ["Be", 0.0731, 0.882, 0.0444], ["O", 0.4623, 0.5097, 0.9929], ["Y", 0.935, 0.7019, 0.1386], ["Be", 0.5922, 0.6216, 0.2565], ["Be", 0.5303, 0.4464, 0.096], ["Y", 0.5705, 0.6909, 0.0212], ["Y", 0.333, 0.3201, 0.2316], ["Y", 0.9767, 0.6415, 0.4436], ["O", 0.0862, 0.5548, 0.6992], ["O", 0.7705, 0.7205, 0.0043], ["Be", 0.7117, 0.3843, 0.8511], ["O", 0.7126, 0.492, 0.9539], ["Y", 0.9125, 0.4443, 0.6913], ["Y", 0.0705, 0.2171, 0.5316], ["O", 0.511, 0.3249, 0.1486], ["O", 0.0461, 0.2847, 0.7267], ["O", 0.7889, 0.9822, 0.3451], ["O", 0.1891, 0.879, 0.131], ["Y", 0.3474, 0.0092, 0.3255], ["O", 0.8887, 0.5789, 0.8454], ["Y", 0.6173, 0.1423, 0.3612], ["O", 0.552, 0.6949, 0.8258], ["Y", 0.8643, 0.9538, 0.6259], ["O", 0.6265, 0.5317, 0.161], ["Be", 0.831, 0.3185, 0.4434], ["Y", 0.9315, 0.4199, 0.9709], ["O", 0.7991, 0.0655, 0.7757], ["O", 0.1883, 0.5856, 0.441], ["O", 0.4871, 0.9619, 0.7847], ["O", 0.3304, 0.9092, 0.9368], ["Y", 0.7733, 0.9194, 0.9448], ["Y", 0.2443, 0.085, 0.0204], ["O", 0.3935, 0.3474, 0.7277], ["O", 0.883, 0.517, 0.1279], ["O", 0.2463, 0.5104, 0.2073], ["O", 0.0316, 0.2712, 0.0406], ["O", 0.0578, 0.7502, 0.9822], ["Be", 0.1154, 0.1575, 0.2565], ["Y", 0.439, 0.1738, 0.8123], ["O", 0.8366, 0.8205, 0.7784], ["O", 0.6036, 0.2854, 0.8615], ["O", 0.1285, 0.4515, 0.9389], ["O", 0.2426, 0.1327, 0.213], ["O", 0.3725, 0.7238, 0.067], ["O", 0.228, 0.0969, 0.5891], ["O", 0.1776, 0.9145, 0.3709], ["Y", 0.4086, 0.6512, 0.4699], ["Y", 0.2752, 0.5584, 0.0266], ["O", 0.8678, 0.2964, 0.5715], ["Be", 0.4697, 0.9611, 0.924], ["Y", 0.6792, 0.8297, 0.3624], ["Be", 0.1993, 0.6286, 0.7164], ["O", 0.2376, 0.1571, 0.8276], ["O", 0.5827, 0.9026, 0.9987], ["O", 0.6944, 0.4461, 0.7169], ["Y", 0.4121, 0.2908, 0.5337], ["O", 0.8588, 0.4386, 0.3843], ["O", 0.2109, 0.3626, 0.5553], ["Be", 0.2425, 0.4625, 0.4678], ["Y", 0.9617, 0.1443, 0.8587], ["Be", 0.1766, 0.0942, 0.721], ["Y", 0.3762, 0.7894, 0.7813], ["O", 0.8572, 0.7416, 0.3207], ["O", 0.8373, 0.3164, 0.8368], ["O", 0.2742, 0.2997, 0.0424], ["Y", 0.0075, 0.73, 0.802], ["O", 0.728, 0.0792, 0.537], ["O", 0.4091, 0.9215, 0.163], ["O", 0.8355, 0.5948, 0.5801], ["O", 0.8342, 0.0887, 0.0183], ["O", 0.5344, 0.588, 0.6107], ["O", 0.6893, 0.8332, 0.5678], ["O", 0.9993, 0.0988, 0.2136], ["Be", 0.313, 0.8531, 0.0637], ["Be", 0.4187, 0.7771, 0.1999], ["Be", 0.1497, 0.3345, 0.0143], ["Y", 0.2049, 0.3871, 0.7566], ["O", 0.9349, 0.8969, 0.1188], ["O", 0.9949, 0.8129, 0.5366], ["O", 0.3106, 0.5818, 0.7834], ["O", 0.5166, 0.152, 0.6369], ["O", 0.6164, 0.3139, 0.4913], ["O", 0.0596, 0.0162, 0.9845], ["O", 0.3781, 0.8268, 0.5832], ["Be", 0.8315, 0.0887, 0.4288], ["Be", 0.951, 0.0406, 0.0918], ["O", 0.8114, 0.2122, 0.3591], ["O", 0.4617, 0.0902, 0.9905], ["Be", 0.2098, 0.616, 0.2978], ["Y", 0.5406, 0.9628, 0.5968], ["Y", 0.6427, 0.2032, 0.0488], ["Y", 0.9735, 0.926, 0.3221], ["Y", 0.7047, 0.6923, 0.6953], ["Y", 0.6774, 0.4926, 0.4997], ["O", 0.5931, 0.6279, 0.3895], ["O", 0.375, 0.453, 0.4233]]}, "structure_after_r2scan": {"lattice_angstrom": [[10.733, 0.151, 0.049], [0.151, 11.507, -0.153], [0.049, -0.153, 11.453]], "sites_fractional": [["Y", 0.7038, 0.2191, 0.685], ["Be", 0.8029, 0.5927, 0.9323], ["Be", 0.5255, 0.9871, 0.1005], ["Be", 0.202, 0.8089, 0.2664], ["Y", 0.1669, 0.9206, 0.5696], ["O", 0.4109, 0.2029, 0.3632], ["O", 0.0851, 0.2708, 0.3203], ["O", 0.969, 0.0579, 0.4721], ["Y", 0.9012, 0.3374, 0.2636], ["Y", 0.4922, 0.5063, 0.7928], ["O", 0.1681, 0.776, 0.7144], ["O", 0.7841, 0.3288, 0.1076], ["Be", 0.7479, 0.4659, 0.1052], ["O", 0.0527, 0.0281, 0.6998], ["O", 0.0997, 0.7032, 0.2695], ["O", 0.5748, 0.7504, 0.2134], ["O", 0.5913, 0.0777, 0.1815], ["O", 0.3322, 0.738, 0.3001], ["O", 0.5162, 0.9738, 0.4088], ["Be", 0.0744, 0.8648, 0.0499], ["O", 0.4519, 0.5114, 0.9937], ["Y", 0.9308, 0.695, 0.1484], ["Be", 0.5975, 0.6262, 0.2598], ["Be", 0.5251, 0.4509, 0.0939], ["Y", 0.5778, 0.6858, 0.0255], ["Y", 0.3318, 0.3091, 0.2104], ["Y", 0.9735, 0.6571, 0.4594], ["O", 0.071, 0.5709, 0.6722], ["O", 0.7888, 0.7115, 0.9925], ["Be", 0.7125, 0.3823, 0.8591], ["O", 0.7222, 0.4882, 0.9607], ["Y", 0.8872, 0.456, 0.6845], ["Y", 0.0638, 0.2233, 0.5169], ["O", 0.5159, 0.3307, 0.1427], ["O", 0.0838, 0.2567, 0.7177], ["O", 0.7822, 0.987, 0.3478], ["O", 0.1896, 0.8755, 0.1358], ["Y", 0.3404, 0.0205, 0.3169], ["O", 0.9132, 0.5576, 0.8547], ["Y", 0.6154, 0.1369, 0.3584], ["O", 0.5474, 0.6854, 0.841], ["Y", 0.8644, 0.9578, 0.6261], ["O", 0.6254, 0.5326, 0.1626], ["Be", 0.7809, 0.3096, 0.4664], ["Y", 0.9444, 0.3989, 0.9771], ["O", 0.7947, 0.0654, 0.7783], ["O", 0.2015, 0.5909, 0.4399], ["O", 0.5256, 0.9153, 0.7825], ["O", 0.3408, 0.8971, 0.9388], ["Y", 0.7779, 0.9148, 0.9423], ["Y", 0.2365, 0.0669, 0.0076], ["O", 0.3801, 0.3578, 0.7325], ["O", 0.8928, 0.5094, 0.1371], ["O", 0.2532, 0.5061, 0.2096], ["O", 0.0613, 0.2421, 0.9992], ["O", 0.0816, 0.7227, 0.9989], ["Be", 0.1032, 0.1627, 0.2367], ["Y", 0.4244, 0.205, 0.845], ["O", 0.8442, 0.822, 0.7758], ["O", 0.6084, 0.2886, 0.8766], ["O", 0.1495, 0.4386, 0.9345], ["O", 0.2395, 0.1361, 0.1959], ["O", 0.3786, 0.7239, 0.0778], ["O", 0.2351, 0.1147, 0.5724], ["O", 0.182, 0.9148, 0.3688], ["Y", 0.3989, 0.673, 0.4764], ["Y", 0.2567, 0.5791, 0.0384], ["O", 0.8684, 0.2951, 0.5787], ["Be", 0.4886, 0.9464, 0.9163], ["Y", 0.6735, 0.8354, 0.3688], ["Be", 0.1874, 0.6446, 0.6934], ["O", 0.2449, 0.1185, 0.8225], ["O", 0.5924, 0.8907, 0.0073], ["O", 0.6827, 0.4418, 0.7263], ["Y", 0.4016, 0.2785, 0.5433], ["O", 0.8143, 0.4343, 0.4071], ["O", 0.2041, 0.3718, 0.5386], ["Be", 0.2626, 0.4728, 0.4755], ["Y", 0.9699, 0.1324, 0.8532], ["Be", 0.1701, 0.1276, 0.7068], ["Y", 0.3726, 0.7875, 0.7779], ["O", 0.8552, 0.7424, 0.3246], ["O", 0.8475, 0.3158, 0.8333], ["O", 0.305, 0.268, 0.0118], ["Y", 0.007, 0.7224, 0.8227], ["O", 0.7259, 0.0826, 0.543], ["O", 0.414, 0.9207, 0.1642], ["O", 0.8122, 0.6046, 0.5872], ["O", 0.8307, 0.0818, 0.0165], ["O", 0.5255, 0.6207, 0.6238], ["O", 0.6852, 0.8483, 0.5644], ["O", 0.9981, 0.0857, 0.2012], ["Be", 0.3216, 0.8512, 0.0678], ["Be", 0.429, 0.7802, 0.2033], ["Be", 0.1787, 0.3125, 0.9787], ["Y", 0.1909, 0.4146, 0.7357], ["O", 0.9301, 0.8846, 0.1159], ["O", 0.994, 0.8249, 0.524], ["O", 0.2978, 0.5939, 0.7637], ["O", 0.5052, 0.1577, 0.6661], ["O", 0.6265, 0.3054, 0.5036], ["O", 0.0521, 0.9832, 0.9716], ["O", 0.3686, 0.8426, 0.5871], ["Be", 0.8308, 0.0891, 0.4347], ["Be", 0.947, 0.0273, 0.0866], ["O", 0.8071, 0.211, 0.3687], ["O", 0.4785, 0.0752, 0.9783], ["Be", 0.2145, 0.6139, 0.2993], ["Y", 0.5293, 0.9773, 0.6036], ["Y", 0.6527, 0.1978, 0.0502], ["Y", 0.9753, 0.9296, 0.3161], ["Y", 0.684, 0.7211, 0.6955], ["Y", 0.6373, 0.4976, 0.506], ["O", 0.5853, 0.638, 0.391], ["O", 0.4074, 0.4673, 0.4731]]}, "run_times": ["r²SCAN and HSE06 on the channel's crystal in our DFT code (8 atoms): 8 s on 16 vCPUs (Intel Xeon).", "melt, quench and vibrations of the glass with PET-MAD, 6 runs (115 atoms): 3,031 to 3,134 s each on 4 vCPUs (AMD EPYC).", "r²SCAN relaxation of the glass in our DFT code, 6 runs (115 atoms): 94 to 575 s each on 16 vCPUs (AMD EPYC, Intel Xeon).", "levels of the glass in our DFT code, once with HSE06 and twice with dielectric-dependent PBE0, 6 runs (115 atoms): 187 to 398 s each on 16 vCPUs (AMD EPYC, Intel Xeon).", "melt and quench of the insulator on the channel with PET-MAD, 10 runs (288 atoms): 1,292 to 1,453 s each on 16 vCPUs (AMD EPYC).", "r²SCAN relaxation of the stack in our DFT code, 10 runs (384 atoms): 133 to 909 s each on 16 vCPUs (AMD EPYC, Intel Xeon)."]}